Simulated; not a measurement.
{"formula": "TbCo9Si4", "space_group": "I4/mcm", "property": "relaxed structure and formation energy", "method": {"name": "r²SCAN", "program": "our DFT code", "known_error": "On magnetic metals in our tests, it missed measured formation enthalpies by 0.08 eV per atom and volumes by 2% on average. Its competing phases and elements may have used any of our builds. Put on one zero, their energies agreed within 0.13 meV per atom in nine of ten, but about one magnetic run in fifty ended in another state."}, "notes": ["A learned potential took the relaxation's first steps, and DFT finished it. No distortion of lower symmetry was looked for, except any that an order of spins or orbitals brings, so the crystal may be unstable against one.", "The hull is built from a list of measured and predicted phases of these elements, in the same method. Most of those were relaxed by a learned potential and then loosely by DFT, which in a few left the potential's cell as it was.", "The states at the Fermi level are averaged over about 0.1 eV.", "A label such as Co1 counts that element's sites, in the structure's order.", "The formation energy is relative to hcp Tb (taken without spin, though weak 5d moments would lower that metal by about 20 meV per atom in r²SCAN with 4f frozen), ferromagnetic fcc Co (lower in r²SCAN than its usual form) and diamond Si.", "Our list of phases has no other structure of this formula, so none was compared.", "Tb is calculated as trivalent, with its 4f electrons held in the core, so their moment and levels are left out. Its PAW file is pslibrary's, regenerated with an added f projector that was set by agreement with VASP.", "Holding 4f in the core leaves false steps in formation energy from one lanthanide to the next. The energy above the hull mostly cancels these steps. r²SCAN puts the magnetic metals Cr, Fe and Co too low in energy beside many of their compounds, so one that has been made can seem unstable, most of all where that element is among its competing phases. In our tests, the formation energies of CoSb, Co₂P, Zr₂Co, HfCo₂, FeGe, FeSi and Cr₃Si lay about 0.1 to 0.2 eV per atom above measured ones, but those of Pt's alloys with Cr or Fe (CrPt₃, FePt, FePt₃ and Fe₃Pt) lay about as far below. A frozen 4f shell overstates the lanthanides' contraction.", "r²SCAN can give a metal moments that are too large, or that the real one lacks, and can choose the wrong order."], "values": {"formation_energy_eV_per_atom": -0.404, "energy_above_hull_meV_per_atom": 7, "band_gap_eV": 0.0, "states_at_fermi_level_per_eV_per_atom": 0.34, "unenhanced_sommerfeld_coefficient_mJ_per_K2_per_mol_of_atoms": 0.79, "density_g_per_cm3": 7.89, "volume_Å3_per_atom": 12.05, "magnetic_order_without_4f_moments": "ferromagnetic", "kind_of_order_is_decided_in_this_method": true, "net_moment_without_4f_moments_μB_per_formula_unit": 10.05, "dimensions_of_bonding": 3, "is_polar": false, "nearest_neighbours_Å": {"Co–Co": 2.25, "Co–Si": 2.28, "Tb–Co": 3.11}, "neighbours": {"Tb": "16 Co (8 at 3.11 and 8 at 3.29 Å) and 8 Si at 3.19 Å", "Co1": "4 Si at 2.31 Å and 8 Co (4 at 2.38 and 4 at 2.51 Å) [icosahedron]", "Co2": "6 Co at 2.25 to 2.55 Å, 4 Si (2 at 2.49 and 2 at 2.53 Å) and 2 Tb at 3.29 Å [1 more Co at 3.18 Å]", "Co3": "4 Si (1 at 2.28, 1 at 2.29 and 2 at 2.38 Å), 7 Co at 2.51 to 3.06 Å and 2 Tb at 3.11 Å", "Si": "9 Co at 2.28 to 2.53 Å, 1 Si at 2.88 Å and 2 Tb at 3.19 Å"}, "lowest_mixture_of_other_formulas": [{"formula": "Co3Si", "space_group": "Fm-3m", "share_of_atoms": 0.571, "formation_energy_eV_per_atom": -0.24, "structure_is_by_analogy": true}, {"formula": "TbCo2Si2", "space_group": "I4/mmm", "share_of_atoms": 0.357, "formation_energy_eV_per_atom": -0.767, "structure_is_from": "the Materials Project"}, {"formula": "Co", "share_of_atoms": 0.071}], "energy_above_that_mixture_meV_per_atom": 7}, "measured": ["Measured at an unlisted temperature: a = 7.783 Å and c = 11.488 Å (Skolozdra et al., Journal of Alloys and Compounds 296, 272, 2000; COD 1521946). The relaxed volume is 3.0% smaller. In the measured cell, the relaxed fractional coordinates put every atom within 0.06 Å of its measured place.", "Measured: band gap 0 eV (metallic, no gap).", "Measured: volume 12.43 Å³/atom (diffraction)."], "structure": {"cell": {"a": 7.647, "c": 11.54}, "sites": [["Tb", "4a", 0, 0, 0.25], ["Co", "4d", 0, 0.5, 0], ["Co", "16k", 0.0684, 0.1961, 0], ["Co", "16l", 0.1296, 0.6296, 0.3194], ["Si", "16l", 0.1673, 0.6673, 0.1247]], "relaxed_in": "r²SCAN", "before_relaxation": {"source": "a measured one from the Crystallography Open Database", "space_group": "I4/mcm", "cell": {"a": 7.783, "c": 11.488}, "sites": [["Tb", "4a", 0, 0, 0.25], ["Co", "4d", 0, 0.5, 0], ["Co", "16k", 0.0697, 0.2001, 0], ["Co", "16l", 0.128, 0.628, 0.3198], ["Si", "16l", 0.1707, 0.6707, 0.121]]}}, "notes_on_the_results": {"notes": ["The relaxed crystal is itself among the listed phases, one from the Materials Project, and the Materials Project or the COD lists a sample in its space group."]}, "run_times": {"relaxation_and_ground_state": ["The learned potential PET-OMat, first guess at the structure, which DFT may not use (28 atoms): 9 s on 4 vCPUs (AMD EPYC).", "Our DFT code, r²SCAN single point, 2 runs (28 atoms): 17 s (5×5×5 k-mesh, light settings) and 34 s (3×3×3 k-mesh, spin-polarised) on 4 vCPUs (AMD EPYC).", "Our DFT code, r²SCAN single point, 22 runs (spin-polarised): from 15 s (28 atoms, 5×5×5 k-mesh, light settings) to 4.0 min (112 atoms, 100 k-points) on 16 vCPUs (AMD EPYC), summing to 20 min.", "Our DFT code, r²SCAN relaxation, 4 runs (spin-polarised): from 31 s (28 atoms, 5×5×5 k-mesh, 6 steps) to 4.5 min (112 atoms, 32 k-points, 5 steps) on 16 vCPUs, summing to 7.2 min.", "Our DFT code, r²SCAN single point, with its SCF unconverged, 2 runs (56 atoms, 64 k-points, spin-polarised, light settings): 4.7 to 4.9 min each on 16 vCPUs (AMD EPYC).", "Our DFT code, r²SCAN single point, 2 runs (56 atoms, 64 k-points, spin-polarised, light settings): 13 to 22 min each on 16 vCPUs (AMD EPYC).", "Our DFT code, r²SCAN relaxation, with its SCF unconverged (28 atoms, 5×5×5 k-mesh, spin-polarised): 3.4 min on 16 vCPUs (AMD EPYC).", "Our DFT code, r²SCAN relaxation (28 atoms, 5×5×5 k-mesh, spin-polarised, 2 steps): 18 min on 16 vCPUs (AMD EPYC).", "Our DFT code, r²SCAN single point with band energies, 2 runs (28 atoms, 400 k-points, spin-polarised): 64 s (bands at 70 k-points) and 65 s (bands at 28 k-points) on 16 vCPUs.", "Together these used 25 vCPU-hours."]}}